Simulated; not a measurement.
{"formula": "La5Mg2In", "space_group": "I4/mmm", "property": "relaxed structure and formation energy", "method": {"name": "r²SCAN", "program": "dft", "known_error": "On alloys and other crystals with few anions or none in our tests, it missed measured formation enthalpies by 0.05 eV per atom and volumes by 1.5% on average. Its competing phases and elements may have used any of our builds. Put on one zero, their energies agreed within 0.13 meV per atom in nine of ten, but about one magnetic run in fifty ended in another state."}, "notes": ["A learned potential took the relaxation's first steps, and DFT finished it. No distortion of lower symmetry was looked for, except any that an order of spins or orbitals brings, so the crystal may be unstable against one.", "The hull is built from a list of measured and predicted phases of these elements, in the same method. Most of those were relaxed by a learned potential and then loosely by DFT, which in a few left the potential's cell as it was.", "The states at the Fermi level are averaged over about 0.1 eV.", "A label such as La1 counts that element's sites, in the structure's order.", "The formation energy is relative to double hcp La, hcp Mg and tetragonal In.", "Our list of phases has no other structure of this formula, so none was compared."], "caution": "Some of these results are doubtful; see the notes after them.", "values": {"formation_energy_eV_per_atom": -0.178, "energy_above_hull_meV_per_atom": 81, "cohesive_energy_eV_per_atom": 3.36, "band_gap_eV": 0.0, "states_at_fermi_level_per_eV_per_atom": 1.2, "unenhanced_sommerfeld_coefficient_mJ_per_K2_per_mol_of_atoms": 2.82, "density_g_per_cm3": 5.47, "volume_Å3_per_atom": 32.55, "magnetic_order": "antiferromagnetic", "kind_of_order_is_decided_in_this_method": true, "net_moment_μB_per_formula_unit": 0.0, "dimensions_of_bonding": 3, "is_polar": false, "nearest_neighbours_Å": {"La–In": 3.49, "La–La": 3.49, "La–Mg": 3.49}, "neighbours": {"La1": "8 La at 3.49 Å and 2 In at 3.73 Å", "La2": "4 La (2 at 3.49 and 2 at 3.73 Å), 4 Mg at 3.49 Å and 2 In at 3.49 Å", "Mg": "8 La at 3.49 Å", "In": "10 La (8 at 3.49 and 2 at 3.73 Å)"}, "shortest_distances_of_other_pairs_Å": {"Mg–Mg": 3.73}, "lowest_mixture_of_other_formulas": [{"formula": "LaMg", "space_group": "Pm-3m", "share_of_atoms": 0.5, "formation_energy_eV_per_atom": -0.125, "structure_is_from": "the Materials Project"}, {"formula": "La3In", "space_group": "P6_3/mmc", "share_of_atoms": 0.5, "formation_energy_eV_per_atom": -0.392, "structure_is_by_analogy": true}], "energy_above_that_mixture_meV_per_atom": 81}, "structure": {"cell": {"a": 8.35, "c": 7.47}, "sites": [["La", "2a", 0, 0, 0], ["La", "8f", 0.25, 0.25, 0.25], ["Mg", "4c", 0, 0.5, 0], ["In", "2b", 0, 0, 0.5]], "relaxed_in": "r²SCAN", "before_relaxation": {"source": "a calculated one from the Alexandria database", "space_group": "I4/mmm", "cell": {"a": 8.172, "c": 7.721}, "sites": [["La", "2a", 0, 0, 0], ["La", "8f", 0.25, 0.25, 0.25], ["Mg", "4c", 0, 0.5, 0], ["In", "2b", 0, 0, 0.5]]}}, "notes_on_the_results": {"notes": ["The La₃In in the mixture lies 6 meV per atom below a measured form, which is in space group Pm-3m (COD 1538828).", "DFT often gives a metal weak moments that the real one lacks, so this one's may not be real."]}, "run_times": {"relaxation_and_ground_state": ["The learned potential PET-MAD, first guess at the structure, which DFT may not use (8 atoms): 9 s on 4 vCPUs (Intel Xeon).", "r²SCAN single point, 14 runs: from 8 s (8 atoms, 5×5×5 k-mesh, light settings) to 60 s (16 atoms, 72 k-points, spin-polarised, light settings) on 4 vCPUs (AMD EPYC), summing to 5.4 min.", "r²SCAN single point, 3 runs (16 atoms, spin-polarised): from 18 s (96 k-points, light settings) to 26 s (180 k-points) on 16 vCPUs (AMD EPYC), summing to 68 s.", "r²SCAN relaxation, 5 runs (8 atoms, 192 k-points): from 7 s (2 steps) to 35 s (spin-polarised, 7 steps) on 16 vCPUs (AMD EPYC), summing to 1.7 min.", "r²SCAN single point with band energies (16 atoms, 180 k-points, bands at 54 k-points, spin-polarised): 50 s on 16 vCPUs (AMD EPYC).", "Together these used 81 vCPU-minutes."]}}